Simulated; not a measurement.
{"formula": "K3LaCe2Se6", "space_group": "C2/m", "property": "electric field gradients and quadrupole couplings", "method": {"name": "r²SCAN+rVV10", "program": "dft", "known_error": "In our tests on 74 crystals, none a known magnet or with a U, 83 quadrupole couplings lay typically 10% from the measured ones, but small ones can be far off, and in four salts with nearly degenerate d orbitals Fe's Mössbauer splittings were mostly 1.6 to 3 times too large."}, "notes": ["The gradients are for atoms at rest. Vzz is the tensor's principal value of largest size. A coupling is the size of eQVzz/h, for the isotope's tabulated quadrupole moment Q (Stone, IAEA, INDC(NDS)-0833, 2021). A site's number counts its element's sites in the structure's order.", "Spin–orbit coupling is left out, which can move the gradients at and beside Ce. In our tests it moved some heavy elements' by next to nothing, and Bi's in Bi₂Se₃ by over half.", "The gradients are those of the magnetic state, whose order, uneven filling of the orbitals or slight distortion can give a site a gradient or an asymmetry that the structure's symmetry forbids. Where it makes a site's atoms differ, the largest is given. An NQR line leaves out the hyperfine field of that order, which would split it.", "The remaining notes are on the crystal's structure and ground state.", "r²SCAN leaves the 4f electron of trivalent Ce at the Fermi level, which can make an insulator a metal. A partly filled 4f shell has several states in r²SCAN, and a calculation can end in one that is up to 0.1 eV per atom above the lowest.", "r²SCAN+rVV10 can choose the wrong magnetic order, or give one to a crystal that really has none."], "caution": "The crystal's structure or ground state is in some doubt; see the notes after the results.", "structure": {"cell": {"a": 7.592, "b": 13.15, "c": 7.953, "beta": 108.56}, "sites": [["K", "2a", 0, 0, 0], ["K", "4g", 0, 0.3335, 0], ["La", "2d", 0, 0.5, 0.5], ["Ce", "4h", 0, 0.1666, 0.5], ["Se", "4i", 0.2357, 0, 0.7145], ["Se", "8j", 0.2394, 0.332, 0.7144]], "relaxed_in": "r²SCAN+rVV10", "starting_structure": "a calculated one from the Alexandria database"}, "values": {"sites": {"K1": {"Vzz_1e21_V_per_m2": -0.97, "asymmetry": 0.03, "isotope": "39K", "quadrupole_coupling_size_MHz": 1.42, "highest_NQR_line_MHz": 0.71}, "K2": {"Vzz_1e21_V_per_m2": -0.97, "asymmetry": 0.03, "isotope": "39K", "quadrupole_coupling_size_MHz": 1.41, "highest_NQR_line_MHz": 0.705}, "La": {"Vzz_1e21_V_per_m2": 4.27, "asymmetry": 0.01, "Vzz_axis": "at 58° to its shortest bond (to Se)", "isotope": "139La", "quadrupole_coupling_size_MHz": 21.3, "highest_NQR_line_MHz": 4.55}, "Ce": {"Vzz_1e21_V_per_m2": null}, "Se1": {"Vzz_1e21_V_per_m2": 0.61, "asymmetry": 0.56}, "Se2": {"Vzz_1e21_V_per_m2": 0.56, "asymmetry": 0.64}}}, "ground_state": {"method": "r²SCAN+rVV10", "program": "dft", "energy_above_hull_meV_per_atom": 0, "magnetic_order": "antiferromagnetic", "kind_of_order_is_decided_in_this_method": false}, "notes_on_the_results": {"notes": ["In 10²¹ V/m², Vzz comes out as +3.12 (asymmetry 0.01) at Ce. That isn't given as a value, since the f shell may be partly filled, and this calculation can't be relied on for which of its orbitals are filled.", "The remaining notes are on the crystal's structure and ground state.", "The magnetic order is undecided, since the lowest states are too close to rank with confidence.", "The gap depends on the order: in r²SCAN+rVV10 and on the same k-points, another state, with a net moment of 2.0 μB per formula unit, has a gap that is 0.11 eV narrower.", "Beside the open 4f shell of trivalent Ce, the gap in r²SCAN+rVV10 usually opens at the 4f levels, and one of this size was typically a third of HSE06's in our tests."]}, "run_times": {"this_property": ["r²SCAN+rVV10 single point with electric field gradients (12 atoms, 108 k-points, spin-polarised): 2.0 min on 16 vCPUs (Intel Xeon)."]}}